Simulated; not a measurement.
{"material": "amorphous Ti₀.₇Ta₀.₃O₁.₅₆N₀.₃₉ on GaN", "family": "amorphous insulators on GaN and silicon carbide", "design": {"channel": "GaN", "host": "Ti", "guest": "Ta", "share": 0.3, "nitrogen": 0.2}, "what": "one periodic stack of amorphous Ti₀.₇Ta₀.₃O₁.₅₆N₀.₃₉ and GaN(0001), with two interfaces", "formula": "Ga120Ta11Ti26H18N135O66", "method": "Quenched from the melt with the learned potential PET-MAD, and partly relaxed in r²SCAN with the channel's inner planes held. The barriers use this stack's line-up, HSE06 edges for the channel, and dielectric-dependent PBE0 edges for the vibrating glass. The channel is two mirrored halves, whose backs are capped with hydrogen and face each other across a gap.", "check_against_measurements": {"summary": "Barriers for holes were compared with 18 photoemission values from three groups, mostly of simple oxides on GaN. A change of insulator within one group's values was 0.63 eV off, against 1.03 eV for predicting no change, but among the metal oxides alone it was hardly better than predicting no change. Barriers for electrons failed the same check (1.6 eV off, no better than no change), and oxynitrides, the interface's own dipole and the other properties are unchecked.", "properties": {"barrier for holes": {"bar": "missed, with an error in a change of 0.63 eV, where 0.5 was allowed and predicting no change gives 1.03", "least_change_taken_as_resolved": "0.65 eV"}}, "failed": {"barrier for electrons": "an error in a change of 1.63 eV, against a bar of 0.50 and 1.60 for predicting no change"}}, "known_limit": "Against 12 measured cases on GaN and SiC, ten of this method's conduction edges were within about 0.8 eV, as often high as low. MgO's was about 3 eV too low, and that of an oxide of Al and Ti 1.5 eV too high. So a change in the barrier for electrons between insulators was no better than predicting none.", "caveats": ["By our own rule, a cell is partly crystallised if its cations' strongest Bragg peak is over half a perfect crystal's. Glassy ones have 0.15 to 0.4 of it, and some lie between.", "The hybrid's gaps of these glasses can miss those of real films by about 2 eV either way. Silica's is 9.9 eV against a measured 8.9 (Afanas'ev and Stesmans, 2000), and MgO's barriers on GaN are 2.3 eV for holes and 0.1 for electrons, against a measured 1.2 and 2.8 (Supardan and colleagues, 2019)."], "against_photoemission": "This very pair wasn't compared. In the check's TiO₂ on GaN, the insulator's conduction edge over the channel's valence edge is 0.53 eV above one group's measured value, and the barrier for holes is 0.34 eV above one group's measured value. Nitrogen moves the valence edge, and this design may miss by another amount.", "quench_ps": 13.8, "partly_crystallised": false, "strongest_bragg_peak_of_the_cations": 0.313, "barriers_ev": {"electrons": 0.565, "holes": 0.043}, "r2scan_gap_at_one_k_point_ev": 1.749, "largest_force_left_ev_angstrom": 0.073, "structure_from_learned_potential": {"lattice_angstrom": [[9.567, 5.524, 0.0], [-9.567, 5.524, 0.0], [0.0, 0.0, 46.884]], "sites_fractional": [["Ga", 0.9975, 0.5019, 0.5982], ["Ga", 0.1644, 0.8346, 0.5996], ["Ga", 0.9973, 0.0012, 0.5974], ["Ga", 0.1636, 0.3357, 0.597], ["Ga", 0.3321, 0.671, 0.5981], ["Ga", 0.3307, 0.1717, 0.5979], ["Ga", 0.5006, 0.5066, 0.5976], ["Ga", 0.6646, 0.8382, 0.5964], ["Ga", 0.4954, 0.0047, 0.5997], ["Ga", 0.6668, 0.339, 0.6008], ["Ga", 0.8322, 0.6702, 0.5995], ["Ga", 0.831, 0.1705, 0.5982], ["N", 0.1645, 0.668, 0.5851], ["N", 0.3289, 0.0034, 0.5852], ["N", 0.1643, 0.1684, 0.5844], ["N", 0.3327, 0.5047, 0.5846], ["N", 0.4972, 0.8393, 0.5845], ["N", 0.5004, 0.3384, 0.5853], ["N", 0.6656, 0.6716, 0.5842], ["N", 0.8318, 0.0046, 0.584], ["N", 0.6618, 0.1705, 0.5851], ["N", 0.8306, 0.5029, 0.585], ["N", 0.9998, 0.8339, 0.5849], ["N", 0.9981, 0.3354, 0.5842], ["Ga", 0.1662, 0.6668, 0.5433], ["Ga", 0.3328, 0.0001, 0.5435], ["Ga", 0.1665, 0.1665, 0.5429], ["Ga", 0.3336, 0.501, 0.543], ["Ga", 0.4996, 0.8345, 0.543], ["Ga", 0.501, 0.334, 0.5434], ["Ga", 0.667, 0.6672, 0.5429], ["Ga", 0.8333, 0.0009, 0.5428], ["Ga", 0.6657, 0.1673, 0.5436], ["Ga", 0.8324, 0.5, 0.5436], ["Ga", 0.0001, 0.8327, 0.5434], ["Ga", 0.9994, 0.3335, 0.5429], ["N", 0.0, 0.5, 0.5294], ["N", 0.1667, 0.8333, 0.5294], ["N", 0.0, 0.0, 0.5294], ["N", 0.1667, 0.3333, 0.5294], ["N", 0.3333, 0.6667, 0.5294], ["N", 0.3333, 0.1667, 0.5294], ["N", 0.5, 0.5, 0.5294], ["N", 0.6667, 0.8333, 0.5294], ["N", 0.5, 0.0, 0.5294], ["N", 0.6667, 0.3333, 0.5294], ["N", 0.8333, 0.6667, 0.5294], ["N", 0.8333, 0.1667, 0.5294], ["Ga", 0.0, 0.5, 0.4877], ["Ga", 0.1667, 0.8333, 0.4877], ["Ga", 0.0, 0.0, 0.4877], ["Ga", 0.1667, 0.3333, 0.4877], ["Ga", 0.3333, 0.6667, 0.4877], ["Ga", 0.3333, 0.1667, 0.4877], ["Ga", 0.5, 0.5, 0.4877], ["Ga", 0.6667, 0.8333, 0.4877], ["Ga", 0.5, 0.0, 0.4877], ["Ga", 0.6667, 0.3333, 0.4877], ["Ga", 0.8333, 0.6667, 0.4877], ["Ga", 0.8333, 0.1667, 0.4877], ["N", 0.1667, 0.6667, 0.474], ["N", 0.3333, 1.0, 0.474], ["N", 0.1667, 0.1667, 0.474], ["N", 0.3333, 0.5, 0.474], ["N", 0.5, 0.8333, 0.474], ["N", 0.5, 0.3333, 0.474], ["N", 0.6667, 0.6667, 0.474], ["N", 0.8333, 1.0, 0.474], ["N", 0.6667, 0.1667, 0.474], ["N", 0.8333, 0.5, 0.474], ["N", 0.0, 0.8333, 0.474], ["N", 1.0, 0.3333, 0.474], ["Ga", 0.1667, 0.6667, 0.4323], ["Ga", 0.3333, 1.0, 0.4323], ["Ga", 0.1667, 0.1667, 0.4323], ["Ga", 0.3333, 0.5, 0.4323], ["Ga", 0.5, 0.8333, 0.4323], ["Ga", 0.5, 0.3333, 0.4323], ["Ga", 0.6667, 0.6667, 0.4323], ["Ga", 0.8333, 1.0, 0.4323], ["Ga", 0.6667, 0.1667, 0.4323], ["Ga", 0.8333, 0.5, 0.4323], ["Ga", 0.0, 0.8333, 0.4323], ["Ga", 1.0, 0.3333, 0.4323], ["N", 0.0, 0.5, 0.4186], ["N", 0.1667, 0.8333, 0.4186], ["N", 0.0, 0.0, 0.4186], ["N", 0.1667, 0.3333, 0.4186], ["N", 0.3333, 0.6667, 0.4186], ["N", 0.3333, 0.1667, 0.4186], ["N", 0.5, 0.5, 0.4186], ["N", 0.6667, 0.8333, 0.4186], ["N", 0.5, 0.0, 0.4186], ["N", 0.6667, 0.3333, 0.4186], ["N", 0.8333, 0.6667, 0.4186], ["N", 0.8333, 0.1667, 0.4186], ["Ga", 0.0, 0.5, 0.3769], ["Ga", 0.1667, 0.8333, 0.3769], ["Ga", 0.0, 0.0, 0.3769], ["Ga", 0.1667, 0.3333, 0.3769], ["Ga", 0.3333, 0.6667, 0.3769], ["Ga", 0.3333, 0.1667, 0.3769], ["Ga", 0.5, 0.5, 0.3769], ["Ga", 0.6667, 0.8333, 0.3769], ["Ga", 0.5, 0.0, 0.3769], ["Ga", 0.6667, 0.3333, 0.3769], ["Ga", 0.8333, 0.6667, 0.3769], ["Ga", 0.8333, 0.1667, 0.3769], ["N", 0.1667, 0.6667, 0.3632], ["N", 0.3333, 1.0, 0.3632], ["N", 0.1667, 0.1667, 0.3632], ["N", 0.3333, 0.5, 0.3632], ["N", 0.5, 0.8333, 0.3632], ["N", 0.5, 0.3333, 0.3632], ["N", 0.6667, 0.6667, 0.3632], ["N", 0.8333, 1.0, 0.3632], ["N", 0.6667, 0.1667, 0.3632], ["N", 0.8333, 0.5, 0.3632], ["N", 0.0, 0.8333, 0.3632], ["N", 1.0, 0.3333, 0.3632], ["H", 0.3333, 1.0, 0.3415], ["H", 0.1667, 0.1667, 0.3415], ["H", 0.3333, 0.5, 0.3415], ["H", 0.5, 0.8333, 0.3415], ["H", 0.6667, 0.6667, 0.3415], ["H", 0.6667, 0.1667, 0.3415], ["H", 0.8333, 0.5, 0.3415], ["H", 0.0, 0.8333, 0.3415], ["H", 1.0, 0.3333, 0.3415], ["Ga", 0.998, 0.5032, 0.9974], ["Ga", 0.1675, 0.8338, 0.0072], ["Ga", 0.9995, 0.0016, 0.0006], ["Ga", 0.1682, 0.3344, 0.0001], ["Ga", 0.3352, 0.6679, 0.9998], ["Ga", 0.3334, 0.1686, 0.001], ["Ga", 0.4983, 0.5008, 0.0032], ["Ga", 0.669, 0.8371, 0.0006], ["Ga", 0.5002, 0.9995, 0.9997], ["Ga", 0.6646, 0.3355, 0.0], ["Ga", 0.8312, 0.6677, 0.0007], ["Ga", 0.8345, 0.1684, 0.0003], ["N", 0.1661, 0.6655, 0.0133], ["N", 0.3346, 0.0005, 0.0145], ["N", 0.1663, 0.1664, 0.0139], ["N", 0.3313, 0.502, 0.0144], ["N", 0.5006, 0.835, 0.014], ["N", 0.4987, 0.3337, 0.0147], ["N", 0.6666, 0.6699, 0.0151], ["N", 0.8341, 0.0023, 0.0149], ["N", 0.6659, 0.1679, 0.0128], ["N", 0.8333, 0.5016, 0.0132], ["N", 0.0004, 0.834, 0.0138], ["N", 0.0012, 0.3385, 0.0123], ["Ga", 0.1665, 0.6643, 0.0558], ["Ga", 0.3354, 0.0015, 0.0564], ["Ga", 0.1666, 0.1668, 0.0555], ["Ga", 0.3328, 0.5002, 0.0557], ["Ga", 0.5004, 0.8335, 0.0553], ["Ga", 0.5004, 0.3334, 0.0559], ["Ga", 0.6668, 0.6677, 0.056], ["Ga", 0.833, 0.0002, 0.0558], ["Ga", 0.6668, 0.1668, 0.055], ["Ga", 0.8336, 0.5, 0.055], ["Ga", 0.9984, 0.8335, 0.0562], ["Ga", 0.0003, 0.3342, 0.0547], ["N", 0.0, 0.5, 0.069], ["N", 0.1667, 0.8333, 0.069], ["N", 0.0, 0.0, 0.069], ["N", 0.1667, 0.3333, 0.069], ["N", 0.3333, 0.6667, 0.069], ["N", 0.3333, 0.1667, 0.069], ["N", 0.5, 0.5, 0.069], ["N", 0.6667, 0.8333, 0.069], ["N", 0.5, 0.0, 0.069], ["N", 0.6667, 0.3333, 0.069], ["N", 0.8333, 0.6667, 0.069], ["N", 0.8333, 0.1667, 0.069], ["Ga", 0.0, 0.5, 0.1108], ["Ga", 0.1667, 0.8333, 0.1108], ["Ga", 0.0, 0.0, 0.1108], ["Ga", 0.1667, 0.3333, 0.1108], ["Ga", 0.3333, 0.6667, 0.1108], ["Ga", 0.3333, 0.1667, 0.1108], ["Ga", 0.5, 0.5, 0.1108], ["Ga", 0.6667, 0.8333, 0.1108], ["Ga", 0.5, 0.0, 0.1108], ["Ga", 0.6667, 0.3333, 0.1108], ["Ga", 0.8333, 0.6667, 0.1108], ["Ga", 0.8333, 0.1667, 0.1108], ["N", 0.1667, 0.6667, 0.1244], ["N", 0.3333, 1.0, 0.1244], ["N", 0.1667, 0.1667, 0.1244], ["N", 0.3333, 0.5, 0.1244], ["N", 0.5, 0.8333, 0.1244], ["N", 0.5, 0.3333, 0.1244], ["N", 0.6667, 0.6667, 0.1244], ["N", 0.8333, 1.0, 0.1244], ["N", 0.6667, 0.1667, 0.1244], ["N", 0.8333, 0.5, 0.1244], ["N", 0.0, 0.8333, 0.1244], ["N", 1.0, 0.3333, 0.1244], ["Ga", 0.1667, 0.6667, 0.1662], ["Ga", 0.3333, 1.0, 0.1662], ["Ga", 0.1667, 0.1667, 0.1662], ["Ga", 0.3333, 0.5, 0.1662], ["Ga", 0.5, 0.8333, 0.1662], ["Ga", 0.5, 0.3333, 0.1662], ["Ga", 0.6667, 0.6667, 0.1662], ["Ga", 0.8333, 1.0, 0.1662], ["Ga", 0.6667, 0.1667, 0.1662], ["Ga", 0.8333, 0.5, 0.1662], ["Ga", 0.0, 0.8333, 0.1662], ["Ga", 1.0, 0.3333, 0.1662], ["N", 0.0, 0.5, 0.1798], ["N", 0.1667, 0.8333, 0.1798], ["N", 0.0, 0.0, 0.1798], ["N", 0.1667, 0.3333, 0.1798], ["N", 0.3333, 0.6667, 0.1798], ["N", 0.3333, 0.1667, 0.1798], ["N", 0.5, 0.5, 0.1798], ["N", 0.6667, 0.8333, 0.1798], ["N", 0.5, 0.0, 0.1798], ["N", 0.6667, 0.3333, 0.1798], ["N", 0.8333, 0.6667, 0.1798], ["N", 0.8333, 0.1667, 0.1798], ["Ga", 0.0, 0.5, 0.2216], ["Ga", 0.1667, 0.8333, 0.2216], ["Ga", 0.0, 0.0, 0.2216], ["Ga", 0.1667, 0.3333, 0.2216], ["Ga", 0.3333, 0.6667, 0.2216], ["Ga", 0.3333, 0.1667, 0.2216], ["Ga", 0.5, 0.5, 0.2216], ["Ga", 0.6667, 0.8333, 0.2216], ["Ga", 0.5, 0.0, 0.2216], ["Ga", 0.6667, 0.3333, 0.2216], ["Ga", 0.8333, 0.6667, 0.2216], ["Ga", 0.8333, 0.1667, 0.2216], ["N", 0.1667, 0.6667, 0.2352], ["N", 0.3333, 1.0, 0.2352], ["N", 0.1667, 0.1667, 0.2352], ["N", 0.3333, 0.5, 0.2352], ["N", 0.5, 0.8333, 0.2352], ["N", 0.5, 0.3333, 0.2352], ["N", 0.6667, 0.6667, 0.2352], ["N", 0.8333, 1.0, 0.2352], ["N", 0.6667, 0.1667, 0.2352], ["N", 0.8333, 0.5, 0.2352], ["N", 0.0, 0.8333, 0.2352], ["N", 1.0, 0.3333, 0.2352], ["H", 0.3333, 1.0, 0.257], ["H", 0.1667, 0.1667, 0.257], ["H", 0.3333, 0.5, 0.257], ["H", 0.5, 0.8333, 0.257], ["H", 0.6667, 0.6667, 0.257], ["H", 0.6667, 0.1667, 0.257], ["H", 0.8333, 0.5, 0.257], ["H", 0.0, 0.8333, 0.257], ["H", 1.0, 0.3333, 0.257], ["O", 0.0884, 0.1442, 0.9137], ["Ta", 0.6827, 0.0147, 0.6615], ["Ti", 0.6774, 0.5333, 0.6617], ["Ta", 0.6318, 0.8679, 0.8853], ["N", 0.227, 0.112, 0.7441], ["O", 0.6595, 0.8468, 0.6367], ["O", 0.5107, 0.5617, 0.798], ["O", 0.4393, 0.3819, 0.7408], ["O", 0.4981, 0.516, 0.6381], ["O", 0.8739, 0.4083, 0.8336], ["Ti", 0.8484, 0.8535, 0.6581], ["Ti", 0.9932, 0.5016, 0.9214], ["Ti", 0.4978, 0.5402, 0.884], ["O", 0.7942, 0.9839, 0.9046], ["N", 0.6671, 0.345, 0.6435], ["O", 0.1985, 0.3326, 0.9622], ["O", 0.7136, 0.5992, 0.7531], ["O", 0.9342, 0.2682, 0.7635], ["O", 0.6888, 0.1237, 0.7985], ["Ta", 0.0604, 0.3739, 0.8317], ["O", 0.6476, 0.3927, 0.7963], ["O", 0.3953, 0.9021, 0.8152], ["O", 0.192, 0.7194, 0.7661], ["O", 0.6539, 0.342, 0.9613], ["O", 0.5085, 0.5163, 0.964], ["Ti", 0.6884, 0.3816, 0.8326], ["O", 0.9117, 0.4986, 0.7494], ["O", 0.8889, 0.3636, 0.6946], ["N", 0.8091, 0.1722, 0.6381], ["N", 0.1962, 0.9555, 0.7879], ["N", 0.4752, 0.0082, 0.641], ["Ta", 0.5593, 0.4648, 0.7717], ["O", 0.1875, 0.822, 0.6386], ["O", 0.8106, 0.6848, 0.9625], ["O", 0.0948, 0.4953, 0.8623], ["Ti", 0.0463, 0.4647, 0.7609], ["O", 0.4165, 0.5752, 0.8549], ["N", 0.2542, 0.096, 0.8673], ["Ti", 0.4032, 0.4403, 0.8278], ["O", 0.0128, 0.7913, 0.7385], ["O", 0.2272, 0.9535, 0.9219], ["N", 0.7774, 0.5413, 0.6981], ["O", 0.6894, 0.7315, 0.8706], ["O", 0.5081, 0.9119, 0.9064], ["O", 0.7639, 0.8334, 0.7284], ["Ti", 0.2076, 0.1381, 0.7834], ["Ta", 0.8607, 0.1183, 0.7891], ["Ta", 0.648, 0.6518, 0.9428], ["O", 0.4613, 0.7317, 0.7427], ["O", 0.3588, 0.5328, 0.6809], ["Ta", 0.4858, 0.1738, 0.6599], ["O", 0.0353, 0.1137, 0.7891], ["O", 0.9134, 0.1863, 0.8277], ["O", 0.5086, 0.8403, 0.6804], ["O", 0.6197, 0.267, 0.7342], ["O", 0.8423, 0.1525, 0.9612], ["O", 0.2229, 0.2454, 0.6923], ["Ti", 0.5045, 0.6882, 0.664], ["O", 0.9609, 0.8553, 0.8872], ["Ti", 0.4918, 0.8145, 0.9407], ["N", 0.3931, 0.0973, 0.6967], ["Ti", 0.4447, 0.2183, 0.8702], ["Ti", 0.5414, 0.0925, 0.7206], ["N", 0.5337, 0.6977, 0.9136], ["Ti", 0.8508, 0.0162, 0.9436], ["O", 0.9774, 0.4784, 0.6371], ["N", 0.5157, 0.4057, 0.8544], ["O", 0.0009, 0.5382, 0.9589], ["O", 0.642, 0.1409, 0.6847], ["O", 0.4846, 0.3566, 0.6815], ["N", 0.6695, 0.8449, 0.9591], ["Ti", 0.3197, 0.8195, 0.6592], ["Ti", 0.2209, 0.8093, 0.8018], ["O", 0.346, 0.6887, 0.9608], ["Ti", 0.3581, 0.24, 0.7133], ["Ta", 0.2009, 0.9287, 0.747], ["Ti", 0.1937, 0.3335, 0.9248], ["O", 0.3602, 0.4035, 0.9058], ["O", 0.2524, 0.7545, 0.697], ["Ti", 0.403, 0.0707, 0.937], ["O", 0.8057, 0.5729, 0.8511], ["N", 0.805, 0.6707, 0.639], ["Ta", 0.3216, 0.3676, 0.6618], ["O", 0.3771, 0.9363, 0.7403], ["O", 0.3526, 0.6946, 0.638], ["O", 0.181, 0.5191, 0.7353], ["N", 0.6819, 0.5513, 0.9104], ["O", 0.6232, 0.9466, 0.8504], ["N", 0.5722, 0.1952, 0.8462], ["O", 0.3625, 0.2943, 0.7975], ["Ti", 0.5676, 0.0423, 0.8267], ["O", 0.6546, 0.0258, 0.7346], ["O", 0.9775, 0.9795, 0.6358], ["Ti", 0.2953, 0.7113, 0.7318], ["Ti", 0.662, 0.3669, 0.9242], ["O", 0.8181, 0.3629, 0.9143], ["Ti", 0.6445, 0.8686, 0.7465], ["Ti", 0.8412, 0.3413, 0.6561], ["O", 0.4807, 0.9813, 0.9599], ["Ti", 0.9883, 0.5797, 0.8541], ["O", 0.1062, 0.4298, 0.9166], ["O", 0.3506, 0.2015, 0.638], ["O", 0.7419, 0.9278, 0.7807], ["Ti", 0.7959, 0.4104, 0.7192], ["O", 0.9821, 0.6247, 0.8929], ["O", 0.8072, 0.984, 0.6804], ["Ta", 0.8412, 0.7206, 0.7185], ["O", 0.208, 0.3418, 0.8352], ["O", 0.6528, 0.682, 0.6808], ["N", 0.5027, 0.2119, 0.9091], ["O", 0.944, 0.8369, 0.688], ["Ta", 0.1315, 0.012, 0.897], ["O", 0.1851, 0.3387, 0.6357], ["O", 0.1107, 0.4837, 0.7991], ["Ti", 0.8137, 0.6757, 0.882], ["O", 0.0986, 0.7227, 0.8313], ["O", 0.3504, 0.1482, 0.9631], ["O", 0.9739, 0.987, 0.962]]}, "structure_after_r2scan": {"lattice_angstrom": [[9.567, 5.524, 0.0], [-9.567, 5.524, 0.0], [0.0, 0.0, 46.884]], "sites_fractional": [["Ga", 0.9985, 0.4974, 0.5981], ["Ga", 0.1664, 0.8307, 0.5997], ["Ga", 0.9984, 0.9969, 0.5971], ["Ga", 0.1653, 0.3319, 0.5972], ["Ga", 0.3335, 0.6673, 0.5981], ["Ga", 0.3326, 0.1678, 0.5981], ["Ga", 0.5012, 0.5023, 0.5976], ["Ga", 0.6662, 0.8348, 0.5963], ["Ga", 0.4967, 0.0007, 0.5995], ["Ga", 0.6682, 0.3349, 0.6007], ["Ga", 0.8329, 0.6657, 0.5992], ["Ga", 0.8321, 0.1663, 0.5982], ["N", 0.1657, 0.6642, 0.5851], ["N", 0.3301, 0.9999, 0.5852], ["N", 0.166, 0.1646, 0.5845], ["N", 0.3335, 0.5011, 0.5846], ["N", 0.4987, 0.8358, 0.5845], ["N", 0.5016, 0.3349, 0.5853], ["N", 0.6663, 0.6679, 0.5841], ["N", 0.8332, 0.0009, 0.5839], ["N", 0.6634, 0.1672, 0.585], ["N", 0.8321, 0.4988, 0.5849], ["N", 0.0014, 0.8298, 0.5848], ["N", 0.9998, 0.3315, 0.5843], ["Ga", 0.1663, 0.6664, 0.5434], ["Ga", 0.3328, 0.9997, 0.5436], ["Ga", 0.1668, 0.1662, 0.543], ["Ga", 0.3336, 0.5006, 0.543], ["Ga", 0.4997, 0.8343, 0.5431], ["Ga", 0.5011, 0.3336, 0.5435], ["Ga", 0.667, 0.6668, 0.5429], ["Ga", 0.8335, 0.0007, 0.5427], ["Ga", 0.6658, 0.167, 0.5436], ["Ga", 0.8325, 0.4995, 0.5435], ["Ga", 0.0004, 0.8322, 0.5434], ["Ga", 0.9997, 0.333, 0.543], ["N", 0.0, 0.5, 0.5294], ["N", 0.1667, 0.8333, 0.5294], ["N", 0.0, 0.0, 0.5294], ["N", 0.1667, 0.3333, 0.5294], ["N", 0.3333, 0.6667, 0.5294], ["N", 0.3333, 0.1667, 0.5294], ["N", 0.5, 0.5, 0.5294], ["N", 0.6667, 0.8333, 0.5294], ["N", 0.5, 0.0, 0.5294], ["N", 0.6667, 0.3333, 0.5294], ["N", 0.8333, 0.6667, 0.5294], ["N", 0.8333, 0.1667, 0.5294], ["Ga", 0.0, 0.5, 0.4877], ["Ga", 0.1667, 0.8333, 0.4877], ["Ga", 0.0, 0.0, 0.4877], ["Ga", 0.1667, 0.3333, 0.4877], ["Ga", 0.3333, 0.6667, 0.4877], ["Ga", 0.3333, 0.1667, 0.4877], ["Ga", 0.5, 0.5, 0.4877], ["Ga", 0.6667, 0.8333, 0.4877], ["Ga", 0.5, 0.0, 0.4877], ["Ga", 0.6667, 0.3333, 0.4877], ["Ga", 0.8333, 0.6667, 0.4877], ["Ga", 0.8333, 0.1667, 0.4877], ["N", 0.1667, 0.6667, 0.474], ["N", 0.3333, 1.0, 0.474], ["N", 0.1667, 0.1667, 0.474], ["N", 0.3333, 0.5, 0.474], ["N", 0.5, 0.8333, 0.474], ["N", 0.5, 0.3333, 0.474], ["N", 0.6667, 0.6667, 0.474], ["N", 0.8333, 1.0, 0.474], ["N", 0.6667, 0.1667, 0.474], ["N", 0.8333, 0.5, 0.474], ["N", 0.0, 0.8333, 0.474], ["N", 1.0, 0.3333, 0.474], ["Ga", 0.1667, 0.6667, 0.4323], ["Ga", 0.3333, 1.0, 0.4323], ["Ga", 0.1667, 0.1667, 0.4323], ["Ga", 0.3333, 0.5, 0.4323], ["Ga", 0.5, 0.8333, 0.4323], ["Ga", 0.5, 0.3333, 0.4323], ["Ga", 0.6667, 0.6667, 0.4323], ["Ga", 0.8333, 1.0, 0.4323], ["Ga", 0.6667, 0.1667, 0.4323], ["Ga", 0.8333, 0.5, 0.4323], ["Ga", 0.0, 0.8333, 0.4323], ["Ga", 1.0, 0.3333, 0.4323], ["N", 0.0, 0.5, 0.4186], ["N", 0.1667, 0.8333, 0.4186], ["N", 0.0, 0.0, 0.4186], ["N", 0.1667, 0.3333, 0.4186], ["N", 0.3333, 0.6667, 0.4186], ["N", 0.3333, 0.1667, 0.4186], ["N", 0.5, 0.5, 0.4186], ["N", 0.6667, 0.8333, 0.4186], ["N", 0.5, 0.0, 0.4186], ["N", 0.6667, 0.3333, 0.4186], ["N", 0.8333, 0.6667, 0.4186], ["N", 0.8333, 0.1667, 0.4186], ["Ga", 0.0, 0.5, 0.3769], ["Ga", 0.1667, 0.8333, 0.3769], ["Ga", 0.0, 0.0, 0.3769], ["Ga", 0.1667, 0.3333, 0.3769], ["Ga", 0.3333, 0.6667, 0.3769], ["Ga", 0.3333, 0.1667, 0.3769], ["Ga", 0.5, 0.5, 0.3769], ["Ga", 0.6667, 0.8333, 0.3769], ["Ga", 0.5, 0.0, 0.3769], ["Ga", 0.6667, 0.3333, 0.3769], ["Ga", 0.8333, 0.6667, 0.3769], ["Ga", 0.8333, 0.1667, 0.3769], ["N", 0.1667, 0.6667, 0.3632], ["N", 0.3333, 1.0, 0.3632], ["N", 0.1667, 0.1667, 0.3632], ["N", 0.3333, 0.5, 0.3632], ["N", 0.5, 0.8333, 0.3632], ["N", 0.5, 0.3333, 0.3632], ["N", 0.6667, 0.6667, 0.3632], ["N", 0.8333, 1.0, 0.3632], ["N", 0.6667, 0.1667, 0.3632], ["N", 0.8333, 0.5, 0.3632], ["N", 0.0, 0.8333, 0.3632], ["N", 1.0, 0.3333, 0.3632], ["H", 0.3333, 1.0, 0.3415], ["H", 0.1667, 0.1667, 0.3415], ["H", 0.3333, 0.5, 0.3415], ["H", 0.5, 0.8333, 0.3415], ["H", 0.6667, 0.6667, 0.3415], ["H", 0.6667, 0.1667, 0.3415], ["H", 0.8333, 0.5, 0.3415], ["H", 0.0, 0.8333, 0.3415], ["H", 1.0, 0.3333, 0.3415], ["Ga", 0.9991, 0.5014, 0.9973], ["Ga", 0.1684, 0.8334, 0.0066], ["Ga", 0.0013, 0.0018, 0.0003], ["Ga", 0.1699, 0.3333, 0.9995], ["Ga", 0.3363, 0.6672, 0.9988], ["Ga", 0.3346, 0.168, 0.0002], ["Ga", 0.4993, 0.4992, 0.0026], ["Ga", 0.669, 0.835, 0.0005], ["Ga", 0.5017, 0.9983, 0.9991], ["Ga", 0.6661, 0.3342, 0.9998], ["Ga", 0.833, 0.6674, 0.0003], ["Ga", 0.8348, 0.1677, 0.9999], ["N", 0.1677, 0.6652, 0.0129], ["N", 0.3361, 1.0, 0.0141], ["N", 0.1682, 0.1659, 0.0139], ["N", 0.3329, 0.5017, 0.014], ["N", 0.5009, 0.8337, 0.0138], ["N", 0.5, 0.3326, 0.0144], ["N", 0.6675, 0.6682, 0.0149], ["N", 0.8349, 0.0014, 0.0146], ["N", 0.6665, 0.1666, 0.013], ["N", 0.8347, 0.5011, 0.0131], ["N", 0.0015, 0.8341, 0.0138], ["N", 0.0026, 0.3367, 0.0122], ["Ga", 0.1668, 0.6643, 0.0555], ["Ga", 0.3356, 0.0016, 0.056], ["Ga", 0.1669, 0.1668, 0.0553], ["Ga", 0.333, 0.5003, 0.0554], ["Ga", 0.5003, 0.8334, 0.0551], ["Ga", 0.5004, 0.3333, 0.0556], ["Ga", 0.6668, 0.6674, 0.0558], ["Ga", 0.8331, 0.0002, 0.0556], ["Ga", 0.6668, 0.1666, 0.0549], ["Ga", 0.8336, 0.5, 0.0548], ["Ga", 0.9986, 0.8336, 0.056], ["Ga", 0.0004, 0.3339, 0.0545], ["N", 0.0, 0.5, 0.069], ["N", 0.1667, 0.8333, 0.069], ["N", 0.0, 0.0, 0.069], ["N", 0.1667, 0.3333, 0.069], ["N", 0.3333, 0.6667, 0.069], ["N", 0.3333, 0.1667, 0.069], ["N", 0.5, 0.5, 0.069], ["N", 0.6667, 0.8333, 0.069], ["N", 0.5, 0.0, 0.069], ["N", 0.6667, 0.3333, 0.069], ["N", 0.8333, 0.6667, 0.069], ["N", 0.8333, 0.1667, 0.069], ["Ga", 0.0, 0.5, 0.1108], ["Ga", 0.1667, 0.8333, 0.1108], ["Ga", 0.0, 0.0, 0.1108], ["Ga", 0.1667, 0.3333, 0.1108], ["Ga", 0.3333, 0.6667, 0.1108], ["Ga", 0.3333, 0.1667, 0.1108], ["Ga", 0.5, 0.5, 0.1108], ["Ga", 0.6667, 0.8333, 0.1108], ["Ga", 0.5, 0.0, 0.1108], ["Ga", 0.6667, 0.3333, 0.1108], ["Ga", 0.8333, 0.6667, 0.1108], ["Ga", 0.8333, 0.1667, 0.1108], ["N", 0.1667, 0.6667, 0.1244], ["N", 0.3333, 1.0, 0.1244], ["N", 0.1667, 0.1667, 0.1244], ["N", 0.3333, 0.5, 0.1244], ["N", 0.5, 0.8333, 0.1244], ["N", 0.5, 0.3333, 0.1244], ["N", 0.6667, 0.6667, 0.1244], ["N", 0.8333, 1.0, 0.1244], ["N", 0.6667, 0.1667, 0.1244], ["N", 0.8333, 0.5, 0.1244], ["N", 0.0, 0.8333, 0.1244], ["N", 1.0, 0.3333, 0.1244], ["Ga", 0.1667, 0.6667, 0.1662], ["Ga", 0.3333, 1.0, 0.1662], ["Ga", 0.1667, 0.1667, 0.1662], ["Ga", 0.3333, 0.5, 0.1662], ["Ga", 0.5, 0.8333, 0.1662], ["Ga", 0.5, 0.3333, 0.1662], ["Ga", 0.6667, 0.6667, 0.1662], ["Ga", 0.8333, 1.0, 0.1662], ["Ga", 0.6667, 0.1667, 0.1662], ["Ga", 0.8333, 0.5, 0.1662], ["Ga", 0.0, 0.8333, 0.1662], ["Ga", 1.0, 0.3333, 0.1662], ["N", 0.0, 0.5, 0.1798], ["N", 0.1667, 0.8333, 0.1798], ["N", 0.0, 0.0, 0.1798], ["N", 0.1667, 0.3333, 0.1798], ["N", 0.3333, 0.6667, 0.1798], ["N", 0.3333, 0.1667, 0.1798], ["N", 0.5, 0.5, 0.1798], ["N", 0.6667, 0.8333, 0.1798], ["N", 0.5, 0.0, 0.1798], ["N", 0.6667, 0.3333, 0.1798], ["N", 0.8333, 0.6667, 0.1798], ["N", 0.8333, 0.1667, 0.1798], ["Ga", 0.0, 0.5, 0.2216], ["Ga", 0.1667, 0.8333, 0.2216], ["Ga", 0.0, 0.0, 0.2216], ["Ga", 0.1667, 0.3333, 0.2216], ["Ga", 0.3333, 0.6667, 0.2216], ["Ga", 0.3333, 0.1667, 0.2216], ["Ga", 0.5, 0.5, 0.2216], ["Ga", 0.6667, 0.8333, 0.2216], ["Ga", 0.5, 0.0, 0.2216], ["Ga", 0.6667, 0.3333, 0.2216], ["Ga", 0.8333, 0.6667, 0.2216], ["Ga", 0.8333, 0.1667, 0.2216], ["N", 0.1667, 0.6667, 0.2352], ["N", 0.3333, 1.0, 0.2352], ["N", 0.1667, 0.1667, 0.2352], ["N", 0.3333, 0.5, 0.2352], ["N", 0.5, 0.8333, 0.2352], ["N", 0.5, 0.3333, 0.2352], ["N", 0.6667, 0.6667, 0.2352], ["N", 0.8333, 1.0, 0.2352], ["N", 0.6667, 0.1667, 0.2352], ["N", 0.8333, 0.5, 0.2352], ["N", 0.0, 0.8333, 0.2352], ["N", 1.0, 0.3333, 0.2352], ["H", 0.3333, 1.0, 0.257], ["H", 0.1667, 0.1667, 0.257], ["H", 0.3333, 0.5, 0.257], ["H", 0.5, 0.8333, 0.257], ["H", 0.6667, 0.6667, 0.257], ["H", 0.6667, 0.1667, 0.257], ["H", 0.8333, 0.5, 0.257], ["H", 0.0, 0.8333, 0.257], ["H", 1.0, 0.3333, 0.257], ["O", 0.1196, 0.1444, 0.9111], ["Ta", 0.6878, 0.0027, 0.6622], ["Ti", 0.6838, 0.5212, 0.6625], ["Ta", 0.6537, 0.865, 0.8854], ["N", 0.247, 0.103, 0.7456], ["O", 0.6638, 0.8398, 0.6364], ["O", 0.5348, 0.55, 0.7968], ["O", 0.4574, 0.3745, 0.7409], ["O", 0.4984, 0.5061, 0.6379], ["O", 0.8969, 0.4015, 0.8342], ["Ti", 0.8506, 0.8398, 0.6581], ["Ti", 0.9996, 0.4882, 0.9215], ["Ti", 0.5142, 0.5317, 0.883], ["O", 0.8156, 0.9814, 0.9051], ["N", 0.6706, 0.3372, 0.6432], ["O", 0.2033, 0.3269, 0.962], ["O", 0.7346, 0.5808, 0.752], ["O", 0.9483, 0.2447, 0.7614], ["O", 0.7088, 0.1134, 0.7983], ["Ta", 0.0785, 0.3681, 0.8303], ["O", 0.6765, 0.3827, 0.7963], ["O", 0.4175, 0.8911, 0.8144], ["O", 0.2188, 0.7245, 0.7653], ["O", 0.6602, 0.335, 0.9611], ["O", 0.5129, 0.5093, 0.9634], ["Ti", 0.7111, 0.3736, 0.833], ["O", 0.9358, 0.4901, 0.7487], ["O", 0.8948, 0.3468, 0.6951], ["N", 0.8097, 0.1618, 0.638], ["N", 0.2179, 0.9461, 0.7878], ["N", 0.479, 0.0006, 0.6407], ["Ta", 0.5808, 0.4478, 0.7715], ["O", 0.1938, 0.8144, 0.6385], ["O", 0.8203, 0.6872, 0.9621], ["O", 0.1232, 0.4939, 0.8607], ["Ti", 0.0581, 0.4382, 0.7593], ["O", 0.4378, 0.5668, 0.8532], ["N", 0.2713, 0.0844, 0.8648], ["Ti", 0.4248, 0.4314, 0.8265], ["O", 0.0362, 0.7866, 0.7374], ["O", 0.2438, 0.947, 0.9211], ["N", 0.7942, 0.5338, 0.6969], ["O", 0.7068, 0.7256, 0.8706], ["O", 0.5283, 0.9103, 0.9056], ["O", 0.7789, 0.8192, 0.7281], ["Ti", 0.2295, 0.1258, 0.7846], ["Ta", 0.8817, 0.1035, 0.7891], ["Ta", 0.654, 0.6447, 0.9426], ["O", 0.481, 0.7242, 0.7416], ["O", 0.3613, 0.5216, 0.6807], ["Ta", 0.4935, 0.1648, 0.6604], ["O", 0.0534, 0.0974, 0.7888], ["O", 0.9359, 0.1784, 0.8273], ["O", 0.5139, 0.8324, 0.6797], ["O", 0.6368, 0.2611, 0.735], ["O", 0.8359, 0.1487, 0.961], ["O", 0.2317, 0.2333, 0.6928], ["Ti", 0.5066, 0.6744, 0.6639], ["O", 0.9804, 0.848, 0.8851], ["Ti", 0.4985, 0.808, 0.9395], ["N", 0.4033, 0.0892, 0.6975], ["Ti", 0.461, 0.2063, 0.8693], ["Ti", 0.5589, 0.0867, 0.721], ["N", 0.5501, 0.6952, 0.913], ["Ti", 0.8451, 0.0091, 0.9449], ["O", 0.9771, 0.466, 0.6367], ["N", 0.5337, 0.3952, 0.8545], ["O", 0.0045, 0.5274, 0.9587], ["O", 0.6481, 0.136, 0.6837], ["O", 0.4927, 0.3492, 0.6814], ["N", 0.6717, 0.8383, 0.9593], ["Ti", 0.3252, 0.8125, 0.6594], ["Ti", 0.2413, 0.801, 0.8019], ["O", 0.3503, 0.684, 0.9597], ["Ti", 0.3685, 0.2309, 0.7139], ["Ta", 0.2253, 0.9201, 0.7466], ["Ti", 0.2063, 0.3272, 0.9244], ["O", 0.3737, 0.4069, 0.9057], ["O", 0.2626, 0.7502, 0.6983], ["Ti", 0.4125, 0.0705, 0.9373], ["O", 0.8246, 0.564, 0.8519], ["N", 0.806, 0.6586, 0.6387], ["Ta", 0.3257, 0.3549, 0.6619], ["O", 0.4048, 0.9345, 0.7406], ["O", 0.3571, 0.6883, 0.6377], ["O", 0.2009, 0.5105, 0.7352], ["N", 0.6945, 0.5467, 0.9107], ["O", 0.6485, 0.941, 0.8501], ["N", 0.591, 0.1866, 0.8456], ["O", 0.392, 0.283, 0.7971], ["Ti", 0.5884, 0.0333, 0.8263], ["O", 0.6761, 0.0177, 0.7316], ["O", 0.9754, 0.9659, 0.6352], ["Ti", 0.3131, 0.702, 0.7316], ["Ti", 0.6723, 0.3625, 0.924], ["O", 0.8243, 0.3541, 0.9126], ["Ti", 0.6628, 0.8617, 0.7455], ["Ti", 0.8439, 0.3304, 0.6565], ["O", 0.4877, 0.9775, 0.9595], ["Ti", 0.0113, 0.5734, 0.8547], ["O", 0.1074, 0.4111, 0.9151], ["O", 0.357, 0.1935, 0.6383], ["O", 0.7576, 0.916, 0.7802], ["Ti", 0.8116, 0.4041, 0.7195], ["O", 0.002, 0.616, 0.8937], ["O", 0.8135, 0.9734, 0.6806], ["Ta", 0.8623, 0.712, 0.7189], ["O", 0.2292, 0.3382, 0.831], ["O", 0.6558, 0.671, 0.6799], ["N", 0.5137, 0.2073, 0.9088], ["O", 0.951, 0.8225, 0.687], ["Ta", 0.1511, 0.0052, 0.8953], ["O", 0.1909, 0.3287, 0.6357], ["O", 0.1226, 0.4735, 0.7971], ["Ti", 0.8312, 0.6691, 0.882], ["O", 0.1155, 0.714, 0.8311], ["O", 0.3538, 0.1479, 0.9624], ["O", 0.9795, 0.9927, 0.9616]]}, "definitions": "The barrier for holes is the channel's valence edge less the insulator's, and that for electrons is the insulator's conduction edge less the channel's. By our own rule, the glass's valence edge passes over one filled level for every 20 anions, which in oxides usually puts it 0.2 to 0.7 eV under the highest, and with nitrogen can put it further. Its conduction edge passes over up to as many empty levels that are spread over fewer than ten atoms.", "run_times": ["r²SCAN and HSE06 on the channel's crystal (4 atoms): 11 s on 16 vCPUs (Intel Xeon).", "melt, quench and vibrations of the glass with PET-MAD, 6 runs (109 atoms): 1,966 to 2,389 s each on 4 vCPUs (AMD EPYC).", "r²SCAN relaxation of the glass in the DFT code, 6 runs (109 atoms): 270 to 823 s each on 16 vCPUs (AMD EPYC).", "levels of the glass in the DFT code, once with HSE06 and twice with dielectric-dependent PBE0, 6 runs (109 atoms): 324 to 640 s each on 16 vCPUs (AMD EPYC, Intel Xeon).", "melt and quench of the insulator on the channel with PET-MAD, 10 runs (286 atoms): 1,251 to 1,834 s each on 16 vCPUs (AMD EPYC).", "r²SCAN relaxation of the stack in the DFT code, 10 runs (376 atoms): 429 to 1,121 s each on 16 vCPUs (AMD EPYC)."]}